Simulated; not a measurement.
{"formula": "In3Ga", "space_group": "Cmcm", "property": "orbital make-up of the electronic states", "method": {"name": "r²SCAN, with Löwdin's projections of the states", "program": "our DFT code", "known_error": "In our tests on 61 crystals, our DFT code and VASP agreed within 0.05 eV on a centre and 1 point on a share nine times in ten, but another choice of orbitals often changes a share by 10 to 60% of itself, and typically moves a centre by 0.1 eV, or by 0.3 for an early metal's d and 0.7 for a metal's p."}, "notes": ["Our DFT code projects the states on free atoms' orbitals, made orthogonal by Löwdin's method, and our own script averages over energy, so counts and shares are approximate.", "A shell's centre is the mean energy of the middle 80% of its filled states, over all its element's atoms, and its marks are the means around their 10% and 90% points. Its count includes its share of the bonds, so a formally empty shell has one too.", "Energies are from the Fermi level, and states are counted down to −17 eV. A shell may have gaps between its marks, so its centre is a mean and needn't be a level. Weight in a distant band can pull a mark far out, and the centre too.", "Densities of states are of both spins, and are converged to about 5%, except beside narrow peaks and in dips. Those at the Fermi level are averaged over about 0.1 eV, so beside a steep edge they take in its tail.", "The rest of the states lies in shells that aren't named, such as most elements' outer s, or in no orbital, as between the atoms.", "These states are calculated without spin–orbit coupling, which would split In 5p."], "structure": {"cell": {"a": 3.445, "b": 13.028, "c": 8.651}, "sites": [["In", "4c", 0, 0.0408, 0.25], ["In", "8f", 0, 0.3721, 0.0507], ["Ga", "4c", 0, 0.7371, 0.25]], "relaxed_in": "r²SCAN", "starting_structure": "a calculated one from the Alexandria database"}, "values": {"filled_shells": {"In 5s": {"electrons_per_atom": 1.3, "centre_eV": -4.5, "lower_mark_eV": -8.6, "upper_mark_eV": -1.0}, "In 5p": {"electrons_per_atom": 1.7, "centre_eV": -3.76, "lower_mark_eV": -8.3, "upper_mark_eV": -0.5}, "Ga 4s": {"electrons_per_atom": 1.3, "centre_eV": -5.43, "lower_mark_eV": -9.2, "upper_mark_eV": -1.3}, "Ga 4p": {"electrons_per_atom": 1.9, "centre_eV": -3.52, "lower_mark_eV": -7.9, "upper_mark_eV": -0.6}}, "states_at_the_fermi_level_per_eV_per_atom": 0.44, "mean_states_per_eV_per_atom_in_ranges_from_the_fermi_level": {"−1.5 to 0 eV": 0.43, "−0.3 to 0 eV": 0.46, "0 to 0.3 eV": 0.43, "0 to 1.5 eV": 0.44}, "shares_at_the_fermi_level_percent": {"In 5p": 50, "In 5s": 23, "Ga 4p": 18, "Ga 4s": 6, "the rest": 2}, "states_at_the_fermi_level_per_eV_per_atom_of_its_element": {"In 5s": 0.14, "In 5p": 0.3, "Ga 4s": 0.11, "Ga 4p": 0.32}}, "ground_state": {"method": "r²SCAN", "program": "our DFT code", "energy_above_hull_meV_per_atom": 62, "magnetic_order": "none"}, "notes_on_the_results": {"notes": ["Within 1.5 eV of the Fermi level the density of states, per eV and atom and averaged over about 0.1 eV, is highest (0.49) at +1.15 eV. Within 1.5 eV of the Fermi level it is lowest (0.38) at +0.50 eV."]}, "run_times": {"this_property": ["Our DFT code, r²SCAN single point with density of states (8 atoms, 484 k-points, 3,200-point k-mesh for the density of states): 34 s on 16 vCPUs (AMD EPYC)."]}}